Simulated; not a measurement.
{"film": "amorphous In–Zn oxide (In:Zn = 2:1)", "defect": "an oxygen vacancy", "method": "Plane-wave PAW DFT in VASP 6.6.1, with the potentials In_d, Ga_d_GW, Zn, O and H, at 450 eV, in a periodic amorphous cell of about 72 metal atoms, made self-consistent at the one k-point (¼, ¼, ¼). Each run begins with a rough one in PBEsol, which in a charged cell gives a BRMIX warning, as it starts from neutral atoms. Every run is a single point at a structure that r²SCAN relaxed in our DFT code, in a cell that a learned potential had quenched. A defect's structure is a minimum from a search about one site. It needn't be the lowest there, nor its charge the stable one. The cell has one defect for about 100 O, and a uniform background cancels any charge. Its O are matched to the perfect film's by the least movement, which also names any vacant site, and a distance from the defect is from the nearest of that site and its H. r²SCAN and LAK are meta-GGAs, and HSE06 is a screened hybrid. A shift is a core electron's binding energy, as XPS sees it, less its element's mean in the perfect cell. An initial-state shift has no hole, and is that of the depth of r²SCAN's 1s level, for the metals too. A shift with the hole comes from the cost in total energy of taking an electron from one atom's O 1s, In 3d, Ga 2p or Zn 2p shell and out of the cell, while the valence electrons relax, without spin, and the atoms and the other core electrons are held. That cost less the 1s level's depth is set against its mean over eight O, or two atoms of that metal, drawn at random from the perfect cell, and the difference is added to the initial-state shift. A defect's cell is aligned with the perfect one on the levels of the half of the atoms that lie furthest from the defect. The atoms described are any hydroxyl's O, the nearest metal to any H on metal and, where electrons are trapped, the nearby metal or pair of metals whose spheres gain most s electrons in r²SCAN. Beside an H, those must also match the metals that hold the electrons in our DFT code. If that leaves no O or no metal, the most changed one is added, which is that within 4 Å whose 1s level the defect moves most, up or down. In, Ga and Zn count as bonded to O within 2.65, 2.35 and 2.5 Å, and to H within 2.45, 2.2 and 2.25, and H to O within 1.3.", "film's_making": "The film is modelled by 8 cubic, periodic and stoichiometric cells of 168 atoms, with no surface and no hydrogen of their own. A learned potential cooled each from a melt, at 30 K/ps from 1,900 to 700 K, at no pressure. Most compositions were cooled more slowly, but those like this one then tend to crystallise. r²SCAN relaxed the cells to zero pressure, though a cube keeps a shear stress of about 1 GPa, and aged them: it put a vacancy (neutral, and +2) or a proton at each O, or a hydride beside each metal atom, relaxed, undid that and relaxed again, and kept any form that was over 0.04 eV lower with no O–O or metal–metal bond. A wider search can still find lower ones. A sputtered or ALD film isn't made so, and its structure may differ.", "known_errors": "An initial-state shift can have the wrong sign beside a defect: in our first 450 or so defects, r²SCAN's hole added 0.4 to 1.0 eV at a hydroxyl, and took 0.3 to 1.0 eV from a metal with trapped electrons, 0.2 ± 0.1 from a hydride's metal and 0.1 ± 0.2 from an O beside a vacancy. Beside a charged defect that was alone, with no free carriers, the shifts would be roughly 0.2 eV higher for each positive charge and lower for each negative one, which can be 100% of them, and that isn't added. The few drawn atoms leave the zero of the shifts with a hole unsure by about 0.04 eV, or 8% of a shift of 0.5 eV. In five defects' cells, a cutoff of 600 eV or four k-points moved r²SCAN's shifts by at most 0.01 eV, or 2% of their mean size. Between gases, such shifts were within about 5% of those of PySCF with all electrons, though each metal had only two or three gases. No larger cell was tried, and no second code has repeated a film.", "lab_check": "Against hydroxyls' measured O 1s shifts in eight crystalline hydroxides and oxyhydroxides, r²SCAN's were 14% (0.16 eV) off on average, mostly too small, which passes our bar of 25%. LAK's and HSE06's were 12% off. In amorphous InGaZnO₄, ZnGa₂O₄ and ZnAl₂O₄, seven separations of O 1s from a metal's line, less the same in that metal's own oxide, were 92% (0.23 eV) off in r²SCAN, which misses that bar, though the sources themselves scatter by 0.1 to 0.3 eV. The shifts of metal–metal bonds in GaSe and InSe had the right sign and were 33% too small, but are too few for a test. No shift at a vacancy or a hydride was checked.", "series": "XPS shifts: oxygen vacancies in amorphous In–Zn oxide (In:Zn = 2:1)", "cell": {"name": "cell 2, site 156", "atoms_with_no_defect": "In48 Zn24 O96", "side_Å": 13.0, "film's_density_g/cm³": 6.48}, "charge": "+2", "metals_about_the_vacant_site_in_the_perfect_film": "In3Zn", "atoms_within_4_Å_of_the_defect_or_described_below,_by_their_numbers_in_this_cell,_xyz_in_Å": "the vacant site: 0.00 0.00 0.00; O 90: 1.07 0.92 1.22; Zn 66: -0.11 -0.46 1.86; In 24: 2.22 0.19 -0.38; O 158: -1.25 1.81 -0.75; In 31: -0.71 0.52 -2.44; O 111: 1.29 -0.03 -2.26; In 45: -0.27 2.48 0.99; O 74: -1.83 -1.15 1.79; O 145: -1.88 -1.26 -1.93; O 153: 0.97 -2.15 2.03; O 138: 2.44 -1.85 -0.60; In 9: -2.68 -1.70 0.01; O 131: -1.08 1.61 2.82; O 118: 2.83 2.27 -0.90; O 126: -0.35 -3.78 -0.34; O 100: 3.64 0.22 1.20; O 117: 0.44 2.34 -3.20; Zn 60: -0.39 3.50 -1.89", "atoms": [{"line": "O 1s of atom 90", "is": "the most changed O within 4 Å", "neighbours_(and_how_many_O_each_metal_has)": "Zn at 1.92 Å (4 O), In at 2.07 Å (5 O), In at 2.10 Å (6 O), In at 2.42 Å (6 O)", "from_the_defect_Å": 1.86, "in_the_perfect_film": "In at 2.04 Å (5 O), In at 2.12 Å (6 O), In at 2.30 Å (6 O), In at 2.42 Å (6 O)", "moved_from_there_Å": 1.28, "initial-state_shift_in_r²SCAN_eV": 0.71, "of_which_the_change_from_the_perfect_film_eV": 1.38, "shift_with_the_hole_eV": {"r²SCAN": 0.77, "LAK": 0.79, "HSE06": 0.81}}, {"line": "Zn 2p of atom 66", "is": "the most changed metal within 4 Å", "neighbours": "O at 1.85, 1.92, 2.01 and 2.48 Å; nearest metal Zn at 2.98 Å", "from_the_defect_Å": 1.92, "in_the_perfect_film": "O at 1.90, 1.92, 1.94 and 2.12 Å; nearest metal In at 2.86 Å", "moved_from_there_Å": 1.64, "initial-state_shift_in_r²SCAN_eV": 0.65, "of_which_the_change_from_the_perfect_film_eV": 0.78, "shift_with_the_hole_eV": {"r²SCAN": 0.54, "LAK": 0.59, "HSE06": 0.58}}], "other_atoms_within_4_Å": {"columns": "the atom (and its neighbours), its distance from the defect in Å, its initial-state shift in r²SCAN, and the change in that from the perfect film, in eV", "rows": ["In 24 (6 O) 2.26 0.05 0.22", "O 158 (In3Zn) 2.33 0.48 0.40", "In 31 (6 O) 2.60 -0.11 -0.08", "O 111 (In4) 2.60 0.24 0.45", "In 45 (5 O) 2.68 0.31 0.58", "O 74 (InZn2) 2.81 -0.22 0.34", "O 145 (In3Zn) 2.98 0.03 0.01", "O 153 (In3Zn) 3.11 -0.07 0.00", "O 138 (In4) 3.12 -0.02 0.17", "In 9 (5 O) 3.17 0.06 0.15", "O 131 (In3Zn, was In3) 3.42 -0.21 -0.02", "O 118 (In4) 3.74 0.24 0.40", "O 126 (In2Zn, was In2Zn2) 3.81 -0.37 -0.66", "O 100 (In4) 3.84 -0.08 0.19", "O 117 (In2Zn2) 3.99 -0.06 0.22", "Zn 60 (4 O) 4.00 0.34 0.54"]}, "initial-state_shifts_in_r²SCAN_of_the_cell's_95_O": {"mean_change_from_the_perfect_film_of_the_12_within_4_Å_eV": 0.24, "greatest_eV": {"here": 0.72, "at_the_same_sites_in_the_perfect_film": 0.72}, "number_over_+0.8_eV": {"here": 0, "at_the_same_sites_in_the_perfect_film": 0}}, "rough_addition_to_the_shifts_beside_the_defect_if_it_were_alone,_with_no_background_or_free_carriers,_as_a_point_charge_in_the_film's_calculated_static_permittivity_eV": 0.36, "mean_seconds_for_one_hole_on_16_vCPUs,_with_the_last_two_starting_from_r²SCAN's_orbitals": {"the start in PBEsol": 293, "r²SCAN": 551, "LAK": 624, "HSE06": 2838}, "run_times": ["r²SCAN ground state, with core levels and field gradients, in VASP, 2 runs (167 to 168 atoms): 731 to 952 s each on 16 vCPUs (AMD EPYC).", "single points with a core hole in r²SCAN, then LAK, then HSE06, in VASP, 2 runs (167 atoms): 4,066 to 4,548 s each on 16 vCPUs (AMD EPYC).", "LAK ground state, with core levels and field gradients, in VASP (167 atoms): 516 s on 16 vCPUs (Intel Xeon).", "HSE06 ground state, with core levels and field gradients, in VASP (167 atoms): 2,407 s on 16 vCPUs (AMD EPYC)."]}